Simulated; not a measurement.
{"formula": "Ag2HgGeSe2S2", "space_group": "Fmm2", "property": "Seebeck coefficient against doping and temperature", "of": {"carriers": "electrons"}, "method": {"name": "Boltzmann equation at a constant relaxation time, on HSE06's bands with spin–orbit coupling, as our own script fitted them to its levels and r²SCAN's", "program": "The DFT code and BoltzTraP2 26.3.1", "known_error": "In our tests on 16 doped crystals with gaps under 1 eV in r²SCAN, it missed 66 measured coefficients by 20 μV/K in the median, and nine in ten by under 70."}, "notes": ["BoltzTraP2 interpolated the bands from 265 k-points that symmetry leaves distinct, and misses further points near the edges by about 1 meV.", "Each mass is that of one parabolic band with as many electrons and the same conductivity or Seebeck coefficient. Those are of the electrons alone, and count the undoped crystal's own among them.", "The values without an axis are for grains of all orientations side by side.", "While one sign of carrier conducts, the coefficient depends on how the relaxation time changes with energy, and not on its length. The second set of values has scattering in proportion to the density of states, which in doped crystals missed measurements by more, nearly always falling short, and sometimes had the wrong sign.", "Doping only moves the Fermi level in the static crystal's bands, which is crude at 10²¹ per cm³. Phonon drag and polarons are left out, and whether the crystal can be so doped or so heated isn't calculated.", "The remaining notes are on the crystal's structure and ground state.", "r²SCAN+rVV10 puts Cu's and Ag's filled d levels too high, so such a compound's gap is typically 0.6 to 1.1 eV too narrow, and can close."], "caution": "Some of these results are doubtful; see the notes after them.", "structure": {"cell": {"a": 8.003, "b": 8.258, "c": 11.81}, "sites": [["Ag", "8b", 0.25, 0.25, 0], ["Hg", "4a", 0, 0, 0.2383], ["Ge", "4a", 0, 0, 0.7311], ["Se", "8c", 0, 0.2259, 0.855], ["S", "8d", 0.2241, 0, 0.6176]], "relaxed_in": "r²SCAN+rVV10", "starting_structure": "a calculated one from the Open Quantum Materials Database"}, "values": {"net_doping_per_cm3": [1e+18, 1e+19, 1e+20, 1e+21], "seebeck_coefficient_microvolt_per_K": {"300 K": [-222, -77, -23, null], "600 K": [-314, -141, -48, null], "900 K": [-359, -191, -75, null]}, "seebeck_coefficient_with_scattering_by_density_of_states_microvolt_per_K": {"300 K": [-170, -40, -3, null], "600 K": [-253, -85, -6, null], "900 K": [-301, -124, -12, null]}, "seebeck_coefficient_by_axis_microvolt_per_K": {"a": {"300 K": [-222, -75, -23, null], "600 K": [-312, -138, -46, null], "900 K": [-343, -188, -72, null]}, "b": {"300 K": [-224, -78, -24, null], "600 K": [-316, -142, -50, null], "900 K": [-369, -193, -79, null]}, "c": {"300 K": [-220, -77, -23, null], "600 K": [-314, -141, -47, null], "900 K": [-364, -191, -73, null]}}, "conductivity_over_relaxation_time_1e18_per_ohm_m_s": {"300 K": [0.22, 1.9, 12, null], "600 K": [0.2, 1.8, 12, null], "900 K": [0.19, 1.7, 12, null]}, "conductivity_over_relaxation_time_by_axis_1e18_per_ohm_m_s": {"a": {"300 K": [0.21, 1.9, 11, null], "600 K": [0.19, 1.7, 11, null], "900 K": [0.18, 1.6, 11, null]}, "b": {"300 K": [0.25, 2.3, 15, null], "600 K": [0.23, 2.1, 14, null], "900 K": [0.22, 2.0, 14, null]}, "c": {"300 K": [0.2, 1.7, 11, null], "600 K": [0.17, 1.6, 11, null], "900 K": [0.17, 1.5, 10, null]}}, "undoped_seebeck_coefficient_microvolt_per_K": {"600 K": -462, "900 K": -308}, "undoped_seebeck_coefficient_with_scattering_by_density_of_states_microvolt_per_K": {"600 K": -663, "900 K": -425}, "undoped_seebeck_coefficient_by_axis_microvolt_per_K": {"a": {"600 K": -207, "900 K": -132}, "b": {"600 K": -660, "900 K": -436}, "c": {"600 K": -573, "900 K": -382}}, "undoped_conductivity_over_relaxation_time_1e18_per_ohm_m_s": {"600 K": 0.0018, "900 K": 0.049}, "undoped_conductivity_over_relaxation_time_by_axis_1e18_per_ohm_m_s": {"a": {"600 K": 0.0021, "900 K": 0.056}, "b": {"600 K": 0.0018, "900 K": 0.052}, "c": {"600 K": 0.0015, "900 K": 0.041}}, "undoped_carriers_of_each_sign_per_cm3": {"600 K": 7600000000000000.0, "900 K": 2.4e+17}, "fermi_level_above_the_conduction_band_bottom_eV": {"300 K": [0.01, 0.13, 0.46, null], "600 K": [-0.05, 0.11, 0.45, null], "900 K": [-0.14, 0.07, 0.43, null]}, "conductivity_mass_in_electron_masses": {"300 K": [0.13, 0.15, 0.23, null], "600 K": [0.14, 0.16, 0.23, null], "900 K": [0.16, 0.17, 0.24, null]}, "seebeck_mass_in_electron_masses": {"300 K": [0.12, 0.12, 0.17, null], "600 K": [0.12, 0.13, 0.17, null], "900 K": [0.13, 0.14, 0.19, null]}, "highest_power_factor_over_relaxation_time_1e10_W_per_m_K2_s": {"300 K": 1.3, "600 K": 3.6, "900 K": 7.0}, "doping_at_that_power_factor_per_cm3": {"300 K": 3e+18, "600 K": 1e+19, "900 K": 1e+20}, "seebeck_coefficient_at_that_power_factor_microvolt_per_K": {"300 K": -134, "600 K": -134, "900 K": -70}, "with_a_coefficient_of_at_least_100_microvolt_per_K": {"highest_power_factor_over_relaxation_time_1e10_W_per_m_K2_s": {"900 K": 6.7}, "doping_at_that_power_factor_per_cm3": {"900 K": 3e+19}, "seebeck_coefficient_at_that_power_factor_microvolt_per_K": {"900 K": -124}}, "gap_of_these_bands_eV": 0.82}, "ground_state": {"method": "r²SCAN+rVV10", "program": "dft", "energy_above_hull_meV_per_atom": 28, "magnetic_order": "none"}, "notes_on_the_results": {"notes": ["The bands are r²SCAN's, corrected by a fit to HSE06's own levels at 43 k-points. Near the edges the fit misses a point that is left out of it by about 6 meV, on average.", "The bands have a gap of 0.82 eV, against a gap of 0.23 eV in r²SCAN with spin–orbit coupling. HSE06 was made self-consistent on a thin k-mesh, which can widen a narrow gap by about 0.05 eV.", "Within 0.3 eV of their bottom, the conduction bands have minima at Γ (one valley). Near the valence band's top the fit misses one of HSE06's own levels by 26 meV.", "The undoped crystal's own electrons and holes change the coefficient by 10 μV/K or more up to 10¹⁸ per cm³ at 900 K, and the second set's often at heavier doping and lower temperature too. Those values hang on the gap, and on giving electrons and holes the same relaxation time.", "The undoped values hang on the gap, and the coefficient above all on the assumption that electrons and holes have the same relaxation time. At 600 K they hold only for a perfect crystal, since a real one's defects can outnumber so few carriers. At 300 K the gap is too wide for the sums to give them.", "A null Seebeck coefficient at one doping is where the Fermi level would lie over 0.5 eV beyond the gap, which wasn't calculated.", "The highest power factor is sought among the dopings of 10¹⁷ to 10²¹ per cm³ that give the coefficient the carriers' own sign, and leave the Fermi level within 0.5 eV of the gap. At 900 K it is still rising at one of those limits. At 900 K its coefficient is under 100 μV/K in size, so the carriers' own conduction of heat would leave a poor thermoelectric."]}, "run_times": {"this_property": ["r²SCAN single point, 2 runs (8 atoms): 12 s (4×4×4 k-mesh) and 18 s (200 k-points) on 4 vCPUs (AMD EPYC).", "r²SCAN single point with band energies, 3 runs (8 atoms, 128 k-points): from 12 s (bands at 8 k-points) to 35 s (bands at 110 k-points) on 4 vCPUs (AMD EPYC), summing to 59 s.", "r²SCAN+SOC single point with band energies, 9 runs (8 atoms, 96 k-points): from 14 s (bands at 4 k-points) to 46 s (bands at 104 k-points) on 16 vCPUs (AMD EPYC), summing to 3.6 min.", "Gaussian-process model of a hybrid's correction to the bands, 3 runs: 1 to 2 s each on 4 vCPUs (AMD EPYC), summing to 5 s.", "HSE06+SOC single point with band energies, 2 runs (8 atoms, 16 k-points, light settings): 2.8 min (bands at 16 k-points) and 4.0 min (bands at 20 k-points) on 16 vCPUs (AMD EPYC).", "BoltzTraP2, band interpolation and Boltzmann transport (8 atoms, 8 bands, 265 irreducible k-points): 13 s on 4 vCPUs (AMD EPYC).", "BoltzTraP2, band interpolation and search for valleys (8 atoms, 8 bands, 265 irreducible k-points): 14 s on 4 vCPUs (AMD EPYC).", "Together these used 2.9 vCPU-hours."]}}